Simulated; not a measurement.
{"formula": "Cs5V2Cl12", "space_group": "P-1", "property": "relaxed structure and formation energy", "method": {"name": "r²SCAN+U+rVV10 (U = 1 eV on V)", "program": "dft", "known_error": "On oxides and halides with a U in our tests, it missed measured formation enthalpies by 0.03 eV per atom and volumes by 2% on average. Its competing phases and elements may have used any of our builds. Put on one zero, their energies agreed within 0.13 meV per atom in nine of ten, but about one magnetic run in fifty ended in another state."}, "notes": ["A learned potential took the relaxation's first steps, and DFT finished it. No distortion of lower symmetry was looked for, except any that an order of spins or orbitals brings, so the crystal may be unstable against one.", "The hull is built from a list of measured and predicted phases of these elements, in the same method. Most of those were relaxed by a learned potential and then loosely by DFT, which in a few left the potential's cell as it was.", "The energies of the metals with a U, and of O₂, F₂ and Cl₂, each have a shift that is fitted to measured formation enthalpies.", "A label such as Cs1 counts that element's sites, in the structure's order.", "The formation energy is relative to bcc Cs, V's fitted energy and Cl₂'s fitted energy.", "r²SCAN+U+rVV10 can choose the wrong magnetic order, or give one to a crystal that really has none."], "caution": "Some of these results are doubtful; see the notes after them.", "structure": {"cell": {"a": 7.087, "b": 8.777, "c": 12.151, "alpha": 83.83, "beta": 81.89, "gamma": 69.4}, "sites": [["Cs", "1a", 0, 0, 0], ["Cs", "2i", 0.1696, 0.1896, 0.4523], ["Cs", "2i", 0.4723, 0.4485, 0.6947], ["V", "2i", 0.1267, 0.447, 0.1289], ["Cl", "2i", 0.0523, 0.7265, 0.8107], ["Cl", "2i", 0.0251, 0.5691, 0.3043], ["Cl", "2i", 0.1825, 0.3499, 0.9411], ["Cl", "2i", 0.2947, 0.6218, 0.067], ["Cl", "2i", 0.4184, 0.2488, 0.18], ["Cl", "2i", 0.3468, 0.789, 0.5183]], "relaxed_in": "r²SCAN+U+rVV10 (U = 1 eV on V)", "before_relaxation": {"source": "a calculated one from the Alexandria database", "space_group": "P-1", "cell": {"a": 8.786, "b": 8.82, "c": 11.157, "alpha": 85.64, "beta": 81.33, "gamma": 67.92}, "sites": [["Cs", "1a", 0, 0, 0], ["Cs", "2i", 0.2186, 0.1744, 0.4671], ["Cs", "2i", 0.4587, 0.4903, 0.7274], ["V", "2i", 0.1322, 0.4419, 0.128], ["Cl", "2i", 0.0186, 0.7184, 0.7838], ["Cl", "2i", 0.0957, 0.5656, 0.3125], ["Cl", "2i", 0.1312, 0.3487, 0.9246], ["Cl", "2i", 0.2708, 0.6082, 0.038], ["Cl", "2i", 0.3749, 0.2312, 0.1517], ["Cl", "2i", 0.4288, 0.776, 0.4997]]}}, "values": {"formation_energy_eV_per_atom": -1.834, "energy_above_hull_meV_per_atom": 108, "band_gap_eV": 0.0, "states_at_fermi_level_per_eV_per_atom": 0.33, "unenhanced_sommerfeld_coefficient_mJ_per_K2_per_mol_of_atoms": 0.78, "density_g_per_cm3": 2.83, "volume_Å3_per_atom": 36.79, "magnetic_order": "ferromagnetic", "kind_of_order_is_decided_in_this_method": false, "net_moment_μB_per_formula_unit": 3.0, "dimensions_of_bonding": 3, "is_polar": false, "nearest_neighbours_Å": {"V–Cl": 2.26, "Cs–Cl": 3.32}, "neighbours": {"Cs1": "8 Cl (6 at 3.33 to 3.70 and 2 at 4.32 Å) [4 more Cl at 4.97 to 5.08 Å]", "Cs2": "7 Cl at 3.34 to 3.65 Å", "Cs3": "8 Cl at 3.32 to 3.59 Å", "V": "6 Cl at 2.26 to 2.48 Å [VCl₆ octahedron, angles 83 to 96°]", "Cl1": "1 V at 2.31 Å and 3 Cs (1 at 3.35, 1 at 3.39 and 1 at 3.65 Å)", "Cl2": "1 V at 2.39 Å and 4 Cs at 3.49 to 3.64 Å", "Cl3": "2 V at 2.45 and 2.48 Å (97° apart) and 2 Cs at 3.59 and 3.70 Å", "Cl4": "1 V at 2.26 Å and 2 Cs at 3.33 and 3.43 Å", "Cl5": "1 V at 2.30 Å and 3 Cs (1 at 3.55, 1 at 3.60 and 1 at 4.32 Å)", "Cl6": "5 Cs at 3.32 to 3.57 Å"}, "shortest_distances_of_other_pairs_Å": {"V–V": 3.7}, "lowest_mixture_of_other_formulas": [{"formula": "Cs3VCl6", "space_group": "C2/c", "share_of_atoms": 0.526, "formation_energy_eV_per_atom": -2.041, "structure_is_by_analogy": true}, {"formula": "Cs2VCl6", "space_group": "I4/mmm", "share_of_atoms": 0.474, "formation_energy_eV_per_atom": -1.831, "structure_is_from": "the Materials Project"}], "energy_above_that_mixture_meV_per_atom": 108}, "notes_on_the_results": {"notes": ["The states at the Fermi level are averaged over about 0.1 eV. Its bands overlap so little that this average may be what gives it most of them, so they and the Sommerfeld coefficient are only rough.", "The crystal's relaxation moved far from the starting structure.", "Through its 6 Cl, V shares an edge with 1 V. That count leaves out Cs.", "Another structure of this formula, one from Alexandria in space group P-1 too but with its atoms arranged differently, lies 10 meV per atom above the crystal.", "The magnetic order is undecided, since the lowest states are too close to rank with confidence.", "Occupations of the d shells' natural orbitals, out of 1 for each spin, with U = 1 eV on V: V, majority 0.99, 0.67, 0.38, 0.28, 0.19 and minority 0.30, 0.25, 0.13, 0.10, 0.08.", "The electrons with a U may settle in several states, and this is the lowest that a search found in this cell.", "Any gap is under 0.05 eV, as the valence and conduction bands touch or nearly do. They are at most 0.02 eV apart.", "The crystal comes out as a metal with its U, which suits insulators: a U favours moments, and an order of charges or orbitals that would open a gap can be missed."]}, "run_times": {"relaxation_and_ground_state": ["The learned potential PET-OMat, first guess at the structure, which DFT may not use (19 atoms): 8 s on 4 vCPUs (AMD EPYC).", "r²SCAN+U+rVV10 single point, 35 runs: from 13 s (19 atoms, 12 k-points, spin-polarised, light settings) to 6.9 min (19 atoms, 32 k-points, spin-polarised, light settings) on 4 vCPUs, summing to 57 min.", "r²SCAN+U+rVV10 single point, 3 runs (spin-polarised, light settings): from 4 s (19 atoms, 32 k-points) to 7 s (76 atoms, 12 k-points) on one H100 GPU, summing to 15 s.", "r²SCAN+U+rVV10 single point, 3 runs (spin-polarised, light settings): from 38 s (38 atoms, 16 k-points) to 63 s (19 atoms, 48 k-points) on 16 vCPUs, summing to 2.4 min.", "r²SCAN+U+rVV10 search for the lowest filling of the orbitals, 2 runs (19 atoms, 4 k-points, spin-polarised, light settings): 45 s to 10 min each on 4 vCPUs (AMD EPYC 9R45).", "r²SCAN+U+rVV10 relaxation, 6 runs (spin-polarised): from 65 s (19 atoms, 140 k-points, 2 steps) to 5.8 min (76 atoms, 40 k-points, 5 steps) on 16 vCPUs (AMD EPYC), summing to 16 min.", "r²SCAN+U+rVV10 single point with band energies (19 atoms, 160 k-points, bands at 216 k-points, spin-polarised): 85 s on 16 vCPUs (AMD EPYC).", "r²SCAN+U+rVV10 single point with band energies (19 atoms, 160 k-points, bands at 75 k-points, spin-polarised): 6 s on one H100 GPU.", "Together these used 9.7 vCPU-hours and 21 s of an H100."]}}